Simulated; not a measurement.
{"fragment": "H2", "formula": "H2", "covered_by": "H*, 12 in the cell, or 9.6 a nm²", "face": "tetragonal WSi₂(112)", "about": "Part of a network of reactions for the thermal atomic layer deposition of WSi2 on itself. The slab was cut from the crystal at rev-vdW-DF2's lattice (a = 3.226, c = 7.858 Å), and is 8.4 Å thick, with its lowest 57% of atoms held and Si outermost. In rev-vdW-DF2 it had the lowest surface energy of 19 endings of 9 low-index faces that aren't polar, each in its smallest cell, at chemical potentials midway between those of the film's equilibria with its two neighbouring solids. In rev-vdW-DF2's tests of this slab with Cl, CO and an adatom, a finer k-mesh than the energies' moved an energy of adsorption by up to 0.005 eV (0.3%), a wider cell (where the site was the same) by 0.04 eV (2.4%), and more held layers by 0.09 eV (5.5%), where the percentages are of those energies' mean size. Its outer atoms shift off their symmetric places, in patterns that lie within 0.02 eV a cell of one another. The film is taken to be this form of the crystal, though it may grow in another, or be amorphous.", "method": "Plane-wave PAW DFT in our DFT code. rev-vdW-DF2 made the structures and vibrations, from starts that learned potentials proposed, and r²SCAN+rVV10, optB88-vdW and RPBE are single points on those structures. optB88-vdW is close kin to rev-vdW-DF2, so their agreement shows little. RPBE has no dispersion, so it binds large fragments too weakly, to the slab and to each other. A star marks what is adsorbed. Energies are electronic, with no zero-point energy unless they say so. PET-MAD ran with D3 dispersion. The slab is W24Si60, with its lowest 48 atoms held, in a cell of 1.24 nm² by 25 Å, with a dipole correction. Its k-mesh is 2×2 shifted for structures and 3×3 for energies, which are extrapolated from a Gaussian smearing of 0.2 eV. Each energy had a search for lower electronic states. rev-vdW-DF2's also tested for a magnet, and the other methods have spin only where it found one. In a bond or a structure the slab's atoms are marked (s) and the layer's (l), and z is from the slab's highest atom under the layer alone. Atoms count as bonded within 1.22 times the sum of their covalent radii plus 0.1 Å, and hollows of different stacking aren't told apart. Wavenumbers are with the slab held still, so by the reduced mass the stretch of a bond to one of its atoms is too low, by up to about half where that atom is much the lighter. The layer is held still too, so the stretch of a heavy atom's bond to one of its light atoms can be several times too low. The layer's copies are spectators, and whatever the equation names is added to them. Every structure has that same count, which stay whole on the slab but are arranged anew, and its energy is taken against the layer alone, as its own search arranged it, which needn't be the lowest way. What is added can squeeze the spectators into the rest of a small cell, which can cost more than on a wide face at this coverage. Only a metal atom that is added, bare or in a complex, may bond to spectators, and not if one of its ligands is their like. Any other bond to one counts as another species, and so as another step. Whether such a layer would form, or last at a process's temperature, isn't tested here.", "the_layer_alone_in_rev-vdW-DF2": {"copies_by_their_bonds": {"H to 1 W": 6, "H to 1 Si": 6}}, "known_errors": ["Against 9 binding energies of H, O and small molecules on Ru, Rh and Ir, derived from measurements, the mean absolute error was 0.33 eV (29% of the mean size) in rev-vdW-DF2, 0.49 (43%) in r²SCAN+rVV10, 0.33 (29%) in optB88-vdW and 0.29 (25%) in RPBE. In rev-vdW-DF2, all of them were too strong. RPBE's error is mostly that of NH₃ and two alkanes, which it binds too weakly or not at all. In rev-vdW-DF2, 7 differences between them of over 0.2 eV (0.61 on average) were 25% off, and 100% had the right sign. So rev-vdW-DF2 missed our pass mark (0.2 eV and 25%, with differences under 50% off and 85% right in sign). Trends between faces are barely tested. No measured case had a halogen, a precursor or a large ligand, or was on Mo or a compound.", "That check is of clean faces. Among spectators only two values were checked, water's binding among O on Ru and CO's barrier to burning among O on Rh (with 0.44 of a layer, against the measured 0.5), and the mean absolute error was 0.18 eV (20% of the mean size) in rev-vdW-DF2, 0.33 (37%) in r²SCAN+rVV10, 0.18 (21%) in optB88-vdW and 0.27 (30%) in RPBE. These are too few for a pass.", "A lower arrangement may exist. A fragment that is no step's reactant has seldom had such a start.", "Of 161 random states and tops on covered faces, a search twice as long from another seed found one lower by over 0.1 eV for 29 (18%), by 1.12 eV at most, and only a higher one for 25. It found one for 1 of the 2 that had none.", "In 14 random cases with no spin in the narrower cells, VASP's r²SCAN+rVV10 gave the saddles' heights over their two ends within 0.008 eV of this program's on average (1.0% of their mean size), and 0.04 eV at worst."], "search": "The learned potential PET-MAD relaxed 56 starts, and then 32 changes to the lowest. The starts brought the free molecule down onto the layer or into a hole in it, or took its poses from the clean face, so a lower form may lie behind a barrier. Another learned potential relaxed the lowest again. DFT relaxed 5 of the proposed structures.", "reaction": "H2(g) → H2*", "its_energy_eV": {"covered": {"rev-vdW-DF2": -0.08, "r²SCAN+rVV10": -0.07, "optB88-vdW": -0.1, "RPBE": 0.03, "range": "0.13 eV, of values near zero (0.03 eV without RPBE)", "signs": "too near zero to tell"}, "clean": {"rev-vdW-DF2": -0.06, "r²SCAN+rVV10": -0.06, "optB88-vdW": -0.08, "RPBE": 0.02}}, "rise_from_the_clean_face_eV": {"rev-vdW-DF2": -0.02, "r²SCAN+rVV10": -0.02, "optB88-vdW": -0.02, "RPBE": 0.01, "range": "0.03 eV, of values near zero (0.00 eV without RPBE)", "signs": "too near zero to tell"}, "in_rev-vdW-DF2": {"bonded": "it lies clear of the slab", "bonded_on_the_clean_face": "no bond to the slab", "bonds_to_the_slab_Å": "none, and the nearest contact is 3.23 Å", "own_bonds_Å": {"H1–H2": 0.75}, "bader_charge_e": -0.01, "bader_charges_e": {"H1": -0.01, "H2": -0.0}, "work_function_eV": {"the_layer_alone": 4.68, "with_it": 4.67}, "wavenumbers_cm-1": "75i 65 90 113 149 4262", "to_the_nearest_spectators_Å": ["H1–H(l) 2.71", "H2–H(l) 2.94", "H2–H(l) 3.02"], "structure_Å": "H1 0.00 0.00 2.32; H2 -0.49 0.44 2.67; H(l) 1.35 -1.44 0.45; H(l) -1.89 1.78 0.45; H(l) -3.27 0.27 1.49"}, "run_times": ["a search for a fragment's layers with the learned potential PET-MAD (113 atoms): 2,451 s on 16 vCPUs (AMD EPYC).", "anneals by molecular dynamics, and relaxations with a learned potential, and not DFT (96 atoms): 114 s on one shared H100.", "relaxations with a learned potential, and not DFT, 2 runs (96 to 98 atoms): 1 to 2 s each on one shared H100.", "rev-vdW-DF2 relaxation of a slab in our DFT code, 10 runs (96 to 98 atoms): 66 to 455 s each on 16 vCPUs (AMD EPYC, Intel Xeon).", "rev-vdW-DF2 single point on a slab in our DFT code, with a search for lower electronic states, 4 runs (96 to 98 atoms): 19 to 522 s each on 16 vCPUs (AMD EPYC, Intel Xeon).", "a search for a fragment's poses with the learned potential PET-MAD (86 atoms): 230 s on 16 vCPUs (AMD EPYC).", "a search for a fragment's poses among spectators with the learned potential PET-MAD (98 atoms): 277 s on 16 vCPUs (AMD EPYC).", "r²SCAN+rVV10 single point on a slab in our DFT code, with a search for lower electronic states, 2 runs (96 to 98 atoms): 112 to 215 s each on 16 vCPUs (AMD EPYC, Intel Xeon).", "optB88-vdW single point on a slab in our DFT code, with a search for lower electronic states, 2 runs (96 to 98 atoms): 57 to 59 s each on 16 vCPUs (AMD EPYC, Intel Xeon).", "RPBE single point on a slab in our DFT code, with a search for lower electronic states, 2 runs (96 to 98 atoms): 35 to 55 s each on 16 vCPUs (Intel Xeon).", "rev-vdW-DF2 force constants of an adsorbate by finite differences in our DFT code (98 atoms): 109 s on 16 vCPUs (AMD EPYC)."]}